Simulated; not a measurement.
{"step": "Si3H8* → SiH3SiH2* + SiH3*", "covered_by": "Cl*, 10 in the cell, or 8.7 a nm²", "face": "NiSi₂(111)", "about": "Part of a network of reactions for the thermal atomic layer deposition of NiSi2 on itself. The slab was cut from the crystal at rev-vdW-DF2's lattice (a = 5.437 Å), and is 10.9 Å thick, with its lowest 50% of atoms held and Si outermost. In rev-vdW-DF2 it had the lowest surface energy of 18 endings of 9 low-index faces that aren't polar, each in its smallest cell, at chemical potentials midway between those of the film's equilibria with its two neighbouring solids. In rev-vdW-DF2's tests of this slab with Cl, CO and an adatom, a finer k-mesh than the energies' moved an energy of adsorption by up to 0.02 eV (2.5%), a wider cell (where the site was the same) by 0.009 eV (1.1%), and more held layers by 0.01 eV (1.2%), where the percentages are of those energies' mean size.", "method": "Plane-wave PAW DFT in our DFT code. rev-vdW-DF2 made the structures and vibrations, from starts that learned potentials proposed, and r²SCAN+rVV10, optB88-vdW and RPBE are single points on those structures. optB88-vdW is close kin to rev-vdW-DF2, so their agreement shows little. RPBE has no dispersion, so it binds large fragments too weakly, to the slab and to each other. A star marks what is adsorbed. Energies are electronic, with no zero-point energy unless they say so. PET-MAD ran with D3 dispersion. The slab is Ni36Si72, with its lowest 54 atoms held, in a cell of 1.15 nm² by 30 Å, with a dipole correction. Its k-mesh is 2×2 shifted for structures and 3×3 shifted for energies, which are extrapolated from a Gaussian smearing of 0.2 eV. Each energy had a search for lower electronic states. rev-vdW-DF2's also tested for a magnet, and the other methods have spin only where it found one. In a bond or a structure the slab's atoms are marked (s) and the layer's (l), and z is from the slab's highest atom under the layer alone. Atoms count as bonded within 1.22 times the sum of their covalent radii plus 0.1 Å, and hollows of different stacking aren't told apart. Wavenumbers are with the slab held still, so by the reduced mass the stretch of a bond to one of its atoms is too low, by up to about half where that atom is much the lighter. The layer is held still too, so the stretch of a heavy atom's bond to one of its light atoms can be several times too low. The layer's copies are spectators, and whatever the equation names is added to them. Every structure has that same count, which stay whole on the slab but are arranged anew, and its energy is taken against the layer alone, as its own search arranged it, which needn't be the lowest way. What is added can squeeze the spectators into the rest of a small cell, which can cost more than on a wide face at this coverage. Only a metal atom that is added, bare or in a complex, may bond to spectators, and not if one of its ligands is their like. Any other bond to one counts as another species, and so as another step. Whether such a layer would form, or last at a process's temperature, isn't tested here. Each reactant and product is at its lowest found, in a cell of its own with the whole layer. But Si3H8* was sought by landing the free molecule, so a lower form may lie behind a barrier. A path may pass through such a form, and the values still count from the given one.", "the_layer_alone_in_rev-vdW-DF2": {"copies_by_their_bonds": {"Cl to 1 Si": 9, "Cl to 1 Ni and 1 Si": 1}, "it_rebuilds_the_face": "It moves atoms of the slab by up to about 1.0 Å."}, "search": "The learned potential PET-MAD began 36 scans and 80 guesses with the bonds half made, tried tops in 64 further arrangements of the spectators, and refined the lowest. DFT tried 1 of its lowest paths, and a lower one may exist. Moves between sites, of the spectators too, are taken to be faster than the step.", "known_errors": ["Against 15 barriers of small molecules on Ru, Rh, Ir and NiAl, derived from measurements (three are those of functionals that match molecular beams, one of them RPBE), the mean absolute error was 0.41 eV (46% of the mean size) in rev-vdW-DF2, 0.50 (55%) in r²SCAN+rVV10, 0.35 (39%) in optB88-vdW and 0.16 (18%) in RPBE. On average rev-vdW-DF2 put the 7 from the gas 0.56 eV (77%) too low, the 5 splittings on the surface 0.29 eV (31%) too low and the 3 recombinations 0.28 eV (22%) too high. In rev-vdW-DF2, 29 differences between them of over 0.2 eV (0.87 on average) were 58% off, and 86% had the right sign. So rev-vdW-DF2 missed our pass mark (0.2 eV and 25%, with differences under 50% off and 85% right in sign). RPBE met it. Trends between faces are barely tested. No measured case had a halogen, a precursor or a large ligand, or was on Mo or a silicide.", "That check is of clean faces. Among spectators only two values were checked, water's binding among O on Ru and CO's barrier to burning among O on Rh (with 0.44 of a layer, against the measured 0.5), and the mean absolute error was 0.18 eV (20% of the mean size) in rev-vdW-DF2, 0.33 (37%) in r²SCAN+rVV10, 0.18 (21%) in optB88-vdW and 0.27 (30%) in RPBE. These are too few for a pass.", "A lower arrangement may exist. A fragment that is no step's reactant has seldom had such a start.", "Of 161 random states and tops on covered faces, a search twice as long from another seed found one lower by over 0.1 eV for 29 (18%), by 1.12 eV at most, and only a higher one for 25. It found one for 1 of the 2 that had none.", "In 14 random cases with no spin in the narrower cells, VASP's r²SCAN+rVV10 gave the saddles' heights over their two ends within 0.008 eV of this program's on average (1.0% of their mean size), and 0.04 eV at worst."], "outcome": "On the lowest proposed path DFT found no saddle, and its products relaxed straight back to the reactants. The path may rise further, so the barrier is a lower bound for it. The top is no stationary point: DFT relaxed it with its reacting coordinates held where PET-MAD's path was highest, and with springs on any other bond within the adsorbate that was about to part.", "top_above_the_reactants_eV": {"covered": {"r²SCAN+rVV10": 2.9, "optB88-vdW": 2.77, "RPBE": 2.72}, "clean": {"rev-vdW-DF2": 0.84, "r²SCAN+rVV10": 0.87, "optB88-vdW": 0.94, "RPBE": 1.05}}, "top_above_the_free_molecule_eV": {"covered": {"r²SCAN+rVV10": 2.53, "optB88-vdW": 2.25, "RPBE": 2.94, "signs": "agree"}, "clean": {"rev-vdW-DF2": 0.3, "r²SCAN+rVV10": 0.36, "optB88-vdW": 0.3, "RPBE": 1.35}}, "top_above_the_products_eV": {"covered": {"r²SCAN+rVV10": 1.47, "optB88-vdW": 1.33, "RPBE": -0.45}, "clean": {"rev-vdW-DF2": 1.83, "r²SCAN+rVV10": 2.09, "optB88-vdW": 1.91, "RPBE": 1.98}}, "reaction_energy_eV": {"covered": {"rev-vdW-DF2": 1.37, "r²SCAN+rVV10": 1.43, "optB88-vdW": 1.43, "RPBE": 3.18, "range": "1.81 eV, 98% of their mean size (0.06 eV without RPBE)", "signs": "agree"}, "clean": {"rev-vdW-DF2": -1.0, "r²SCAN+rVV10": -1.22, "optB88-vdW": -0.97, "RPBE": -0.93}}, "rates": {"about": "By transition-state theory, at kT/h over the highest in free energy of the top and the two sides, with no tunnelling, diffusion or count of equivalent paths. Where two fragments meet, a constant is per site, and is to be multiplied by both coverages. The adsorbate's atoms vibrate harmonically on a rigid slab, with imaginary modes and those under 50 cm⁻¹ raised to that, which understates the entropy of what is loosely bound. They leave out the layer's own vibrations and the entropy of its arrangements.", "°C": [200, 300, 400], "forward": {"rev-vdW-DF2_zero_point_change_to_the_top_eV": -0.09, "rev-vdW-DF2_prefactor_over_the_top_at_300_°C_per_s": "3.6e+13", "log10_rate_constant_per_s": {"rev-vdW-DF2": [-15.2, -10.1, -6.5], "r²SCAN+rVV10": [-16.4, -11.1, -7.3], "optB88-vdW": [-15.0, -9.9, -6.4], "RPBE": [-23.1, -17.1, -12.8], "range": [8.1, 7.2, 6.4], "range_without_RPBE": [1.4, 1.2, 0.9]}}, "backward": {"rev-vdW-DF2_zero_point_change_to_the_top_eV": -0.13, "rev-vdW-DF2_prefactor_over_the_top_at_300_°C_per_s": "3.1e+15", "log10_rate_constant_per_s": {"rev-vdW-DF2": [1.6, 4.2, 6.0], "r²SCAN+rVV10": [1.0, 3.7, 5.6], "optB88-vdW": [2.5, 4.9, 6.6], "RPBE": [13.0, 13.1, 13.1], "range": [12.0, 9.4, 7.5], "range_without_RPBE": [1.5, 1.2, 1.0]}}, "from_the_gas": {"about": "Of an ideal gas that is trapped at every collision, and then either leaves or takes this step, on 15 sites a nm². It assumes a free way to where the path begins, which may be a ready hole in the layer, so the real chance may be orders of magnitude lower.", "collisions_per_site_and_s_at_10_Pa": [8400.0, 7600.0, 7000.0], "log10_chance_per_collision_if_the_way_in_is_free": {"rev-vdW-DF2": [-28.0, -23.4, -20.1], "r²SCAN+rVV10": [-29.3, -24.5, -21.0], "optB88-vdW": [-26.3, -22.0, -18.9], "RPBE": [-42.2, -35.6, -30.9], "range": [15.9, 13.6, 12.0], "range_without_RPBE": [3.0, 2.5, 2.1]}}}, "in_rev-vdW-DF2": {"apart": {"Si3H8*": "it lies clear of the slab", "SiH3SiH2*": "Si to 1 Si", "SiH3*": "Si to 1 Si"}, "along_the_path": {"before": {"parting_Si5–Si8_Å": 2.35, "bonded": "it lies clear of the slab"}, "top": {"eV_against_the_top_on_the_structures_mesh": 0.0, "parting_Si5–Si8_Å": 4.21, "bonded": "it lies clear of the slab"}}, "at_the_top": {"bonds_to_the_slab_Å": "none, and the nearest contact is 4.59 Å", "own_bonds_Å": {"Si1–H2": 1.5, "Si1–H3": 1.49, "Si1–H4": 1.49, "Si1–Si5": 2.33, "Si5–H6": 1.49, "Si5–H7": 1.49, "Si8–H9": 1.49, "Si8–H10": 1.48, "Si8–H11": 1.49}, "bader_charge_e": 0.24, "bader_charges_e": {"Si1": 2.15, "Si5": 1.16, "Si8": 2.0}, "work_function_eV": {"the_layer_alone": 5.73, "with_it": 5.03}, "moment_of_the_cell_μB": 0.18, "wavenumbers_cm-1": "118i 12 31 35 53 63 70 86 109 142 224 262 284 383 402 420 493 592 599 813 895 903 905 909 912 2129 2149 2150 2161 2183 2192 2199 2221", "to_the_nearest_spectators_Å": ["H10–Cl(l) 2.92", "H6–Cl(l) 2.96", "H10–Cl(l) 3.05"], "structure_Å": "Si1 0.00 0.00 4.79; H2 -1.13 -0.89 4.38; H3 0.43 -0.36 6.18; H4 1.14 -0.16 3.85; Si5 -0.66 2.24 4.88; H6 -1.34 2.87 3.72; H7 -1.24 2.71 6.18; Si8 3.19 3.91 4.75; H9 3.85 3.40 5.98; H10 3.68 3.28 3.50; H11 3.11 5.39 4.71; Cl(l) 5.35 4.57 1.48; Cl(l) -2.31 4.55 1.48; Cl(l) 3.56 1.04 1.43"}}, "notes": ["The top's structure and vibrations were found without spin. Its single point has spin, which lowers it by 0.03 eV in rev-vdW-DF2.", "The two faces' tops are bound in unlike ways, so their difference includes a change of path.", "Where a top lies below the reactants or the products, the barrier is only the rise to the higher of those.", "In RPBE the reactant lies above the free molecule at this structure, so barriers and rates from that state mean little there."], "doubts": ["Some of these results are doubtful; see the notes after them."], "notes_on_the_results": {"doubts": ["Si3H8*, with the layer, moves an atom of the slab by about 1.03 Å, so it doesn't simply lie on the face as that was cut.", "SiH3SiH2*, with the layer, moves an atom of the slab by about 1.06 Å, so it doesn't simply lie on the face as that was cut.", "SiH3*, with the layer, moves an atom of the slab by about 1.05 Å, so it doesn't simply lie on the face as that was cut.", "In rev-vdW-DF2 1 of 3 starts of SiH3* didn't stay as they were. The lowest of those moved an atom of the surface by 2.0 Å, 0.12 eV above the given state.", "The top, with the layer, moves an atom of the slab by about 1.03 Å, so it doesn't simply lie on the face as that was cut."]}, "run_times": ["a search for a fragment's layers with the learned potential PET-MAD (126 atoms): 3,204 s on 16 vCPUs (AMD EPYC).", "anneals by molecular dynamics, and relaxations with a learned potential, and not DFT (118 atoms): 46 s on one shared H100.", "relaxations with a learned potential, and not DFT (118 atoms): 1 s on one shared H100.", "rev-vdW-DF2 relaxation of a slab in our DFT code, 2 runs (118 atoms): 81 to 117 s each on 16 vCPUs (AMD EPYC).", "rev-vdW-DF2 single point on a slab in our DFT code, with a search for lower electronic states, 4 runs (118 to 129 atoms): 28 to 1,432 s each on 16 vCPUs (AMD EPYC, Intel Xeon).", "a search for a fragment's poses with the learned potential PET-MAD (119 atoms): 942 s on 16 vCPUs (AMD EPYC).", "a search for a step's saddles with the learned potential PET-MAD, 2 runs (119 to 129 atoms): 3,872 to 4,058 s each on 16 vCPUs (AMD EPYC).", "a search for a fragment's poses among spectators with the learned potential PET-MAD (129 atoms): 931 s on 16 vCPUs (AMD EPYC).", "rev-vdW-DF2 search for a saddle and its ends in our DFT code, with the learned potential PET-MAD choosing the steps (129 atoms): 627 s on 16 vCPUs (AMD EPYC).", "r²SCAN+rVV10 single point on a slab in our DFT code, with a search for lower electronic states (118 atoms): 213 s on 16 vCPUs (AMD EPYC).", "optB88-vdW single point on a slab in our DFT code, with a search for lower electronic states (118 atoms): 100 s on 16 vCPUs (Intel Xeon).", "RPBE single point on a slab in our DFT code, with a search for lower electronic states (118 atoms): 67 s on 16 vCPUs (Intel Xeon).", "r²SCAN+rVV10 single point on a slab in our DFT code, with a search for lower electronic states (129 atoms): 363 s on 32 vCPUs (Intel Xeon).", "optB88-vdW single point on a slab in our DFT code, with a search for lower electronic states (129 atoms): 218 s on 32 vCPUs (AMD EPYC).", "RPBE single point on a slab in our DFT code, with a search for lower electronic states (129 atoms): 213 s on 32 vCPUs (AMD EPYC).", "rev-vdW-DF2 force constants of an adsorbate by finite differences in our DFT code, 2 runs (129 atoms): 419 to 538 s each on 16 vCPUs (AMD EPYC)."]}